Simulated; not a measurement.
{"title": "Selective deposition: binding and first reactions of RuCpEt(CO)₂ [dicarbonyl(cyclopentadienyl)(ethyl)ruthenium] on bare C54-TiSi₂(001)", "notation": "A star marks what is bound to the surface. Cp is cyclopentadienyl, Et is ethyl and CO is carbonyl.", "series": [{"series": "Selective deposition: RuCpEt(CO)₂ [dicarbonyl(cyclopentadienyl)(ethyl)ruthenium] on each surface", "what_changes": "the surface"}, {"series": "Selective deposition: each precursor on bare C54-TiSi₂(001)", "what_changes": "the precursor"}], "method": {"slab": "The slab was cut from the bulk crystal, with 4 atomic layers. The lowest 2 are held at the bulk's places. For this record DFT relaxed all but the 48 held atoms of the slab's 96 (Ti₃₂Si₆₄), in a periodic cell of 12.55 by 12.62 Å at 98° (1.57 nm²) that is 27.5 Å high.", "dft": "Plane-wave PAW DFT, with a cutoff of 540 eV (around which the plane waves fade out), a 3×3 mesh of k-points centred on Γ, Gaussian smearing of 0.2 eV and a dipole correction. Each gas is one molecule in a box, at the same cutoff. Structures were converged on r²SCAN+rVV10's own forces, to 0.03 eV/Å unless a doubt says otherwise, by our optimiser, in which a learned potential only chooses the next point. Each energy is then a single point with a search for lower electronic states, magnetic ones included. The values in optB88-vdW, rev-vdW-DF2 and RPBE are such single points on r²SCAN+rVV10's structures, and not those methods' own minima or saddles. RPBE has no dispersion term, so can put a state that dispersion binds, as it does a large adsorbed molecule, far too high.", "search_for_poses": "Poses of the whole molecule were proposed by the learned potential PET-MAD-S 1.6.0 and another learned potential, from 240 starts and by brief heating. DFT relaxed 6 of the lowest. The bound state is the lowest that stayed whole, of those and of the reactions' own starts, and a lower one may exist.", "search_for_reactions": "The sorts of reaction were chosen by rule, from the molecule's groups and the face's sites. Each was searched with the potential PET-MAD (PET-MAD-S 1.6, learned from r²SCAN without spin), with D3(BJ) added, from many docked starts at a few sites of each kind and from the lowest poses, by climbing from half-made bonds and by driving them. DFT followed the likeliest paths of the likeliest sorts, going by their tops and by how firmly their products are held. A product is its own path's, and a lower one may lie at another site. A saddle has a negative curvature in DFT, and was followed down on both sides. No barrier was searched for between the gas, the bound state and a path's own start. A lower path, or another reaction altogether, may exist.", "warnings": "The optimiser's points go through the program's interface for dynamics, which can warn of a trajectory's energy whenever the search jumps to an unrelated structure. A real change of electronic state at a given structure shows against its single point, and is then listed as a doubt.", "states": "All of these are r²SCAN+rVV10's, unless a key names another method. An atom's number is its place in the cell, and a bonded neighbour is any atom within about 1.3 times the sum of the covalent radii, which at a saddle can be a mere contact. Energies count from the surface before the step, with any arriving gas far away. An imaginary wavenumber is from DFT's curvature along a direction that the optimiser's model gave, so its size is a lower limit. Atoms' moments are Hirshfeld's. Where a molecule has no bound empty level, its LUMO is a state of its box. The dipole is the whole cell's, and is positive where its positive end is on top. Lists of vibrations hold the other atoms still, and so can give a smaller imaginary one. Positions are those of the molecule and the atoms that hold it, with the vacuum along +z."}, "known_errors": ["This method's transition states missed our check against measurements: r²SCAN+rVV10 put 18 of 19, mostly of small molecules on silicon and metals, lower against the gas than experiments do, and was off by 0.38 eV on average (76% of their mean size, or 3.7 decades in a rate at 250 °C), and rev-vdW-DF2 by 0.30 eV (59%). A second check judged r²SCAN+rVV10's mean errors by pass marks that we fixed beforehand. Its measurements are mostly of small molecules, and its desorptions mostly of weakly bound ones, near 200 K. The 55 free-energy barriers to desorption from metals were 22% off, mostly too high, which passes, but is no better than guessing one value for all (rev-vdW-DF2 was 30% off, mostly too low, and misses). Without Au and Ag r²SCAN+rVV10's error is 32%, which would miss. The 31 on bare oxides and graphite were 18% off, which passes (rev-vdW-DF2 was 29% off, and misses). The 20 prefactors of desorption were 1.5 decades off, mostly too high, which only just passes, but is no better than guessing one value for all. The 16 free-energy barriers to a first reaction on metals were 26% off, mostly too low, which misses (rev-vdW-DF2 was 26% off, mostly too low, and misses). The 14 free-energy barriers to a layer's decomposition on metals were 51% off, mostly too high, which misses, and is no better than guessing one value for all (rev-vdW-DF2 was 50% off, and misses). The worst was four times too high, in a perfect layer that left its fragments no free site, and 3 more layers gave no value. The 10 chances that a precursor reacts at a collision were 4.2 decades off, too high in 8, which misses, and is no better than guessing one value for all (rev-vdW-DF2 was 4.0 decades off, too high in 8, and misses). About half of those references are our estimates from the dose that saturates a face, whereas the calculation is for its best site. The 12 chances that H₂ or CH₄ reacts at a collision with a metal were 1.6 decades off, too high in 12, which passes (rev-vdW-DF2 was 1.0 decades off, too high in 10, and passes). The 43 full layers' densities were 27% off, which misses. On metals the outcome was right for 42 of 43 molecules that react on heating, and 18 of 27 that leave whole, which misses. Another 5 of its slowest cases hadn't ended. No rate was checked for a precursor of Mo, Ru or Hf, on a native oxide, or for any precursor on a layer.", "In r²SCAN+rVV10, 39 bound states moved by 0.02 eV on average (1% of the binding), and by 0.2 eV at most. The tops of 34 fastest reactions moved by 0.11 eV (11% of the barrier): four were lower by 0.1 to 0.5 eV, and three were higher, the worst by 0.8 and 1.2 eV. Once a slower reaction's top fell by 0.5 eV, which made it the fastest. Both searches share their potentials and their rules for sites, so they can miss the same path.", "Outside the rates, energies are electronic ones, extrapolated to no smearing, with no zero-point, thermal or entropy terms and no spin–orbit coupling. They hold for this slab and coverage, and the slab's size wasn't varied for this case.", "The face is one ideal slab, without steps, defects or impurities other than any that its description names, and it carries one such molecule in each cell.", "These are calculated steps on ideal slabs, and no forecast of whether or where a film grows, even where the methods agree. A rule that we built on such steps called 22 of 50 published cases of selective deposition rightly (44%), where always saying “no selectivity” gets 25.", "The TiSi₂(001) slab isn't in its lowest form. The values here count from the slab as it was prepared, unless they say otherwise. We didn't test whether a state has taken a lower form."], "doubts": ["Some of these results are doubtful; see the notes after them."], "binding": {"value": {"quantity": "adsorption energy, which is negative where it binds. With its sign turned it's the barrier to desorption, if none lies in the way of adsorption", "eV": {"r²SCAN+rVV10": -2.82, "optB88-vdW": -2.45, "rev-vdW-DF2": -2.55, "RPBE": 0.1}, "agreement": "The slab's 3 methods with dispersion agree on the sign, and span 0.37 eV, or 13% of r²SCAN+rVV10's value. RPBE, without dispersion, has the opposite sign to r²SCAN+rVV10."}, "relaxed_poses_above_the_lowest_in_r²SCAN+rVV10_eV": "0.00, 0.03, 0.07, 0.18, 0.29, 0.63. These are the relaxations' own energies, before any search for a lower magnetic state.", "held_by": "4 bonds between its C and the face's Si, 2 bonds between its O and the face's Si, 3 bonds between its C and the face's Ti, 2 bonds between its O and the face's Ti and 2 bonds between its Ru and the face's Si", "shortest_distances_Å": {"its C to the face's Si": 1.86, "its O to the face's Si": 1.79, "its C to the face's Ti": 2.16}, "its_most_stretched_bond": "C–O, by 28%", "states": {"the surface alone": {"bonded_neighbours_Å": {"Si81": "Si93 2.51, Si58 2.60, Si90 2.72, Si94 2.84, Ti49 2.55, Ti77 2.70, Ti73 2.79, Ti74 2.80", "Si93": "Si81 2.51, Si69 2.60, Si87 2.73, Si83 2.83, Ti49 2.55, Ti73 2.70, Ti77 2.80, Ti79 2.80"}, "bader_charges_e": {"Si81": -0.58, "Si93": -0.58}, "work_function_eV": 3.84, "dipole_e_Å": 0.05}, "the free molecule": {"bonded_neighbours_Å": {"Ru97": "8 C at 1.85 to 2.30", "C115": "O116 1.15, Ru97 1.85", "C117": "O118 1.15, Ru97 1.85"}, "bader_charges_e": {"Ru97": 0.85, "C115": 0.98, "C117": 0.98}, "homo_lumo_gap_eV": {"r²SCAN+rVV10": 4.11}}, "the bound molecule": {"bonded_neighbours_Å": {"Si81": "C115 1.86, Ti49 2.48, Ti73 2.63, Ti74 2.75, Ti77 2.79, Si58 2.50, Si90 2.51, Si93 2.63, Ru97 2.76", "Si93": "C117 1.86, Ti49 2.49, Ti73 2.58, Ti79 2.73, Ti77 2.87, Si69 2.49, Si83 2.54, Si81 2.63, Si57 2.91, Ru97 2.81", "Ru97": "8 C at 2.07 to 2.36, Si81 2.76, Si93 2.81", "C115": "O116 1.47, Si81 1.86, Si94 2.09, Ru97 2.07, Ti77 2.17", "C117": "O118 1.47, Si93 1.86, Si87 2.08, Ru97 2.09, Ti77 2.16"}, "bader_charges_e": {"Si81": 0.35, "Si93": 0.36, "Ru97": 0.66, "C115": -1.03, "C117": -1.04, "sum over the atoms from the gas": -4.56}, "work_function_eV": 3.53, "dipole_e_Å": 0.31}}, "vibrations": {"method": "r²SCAN+rVV10, harmonic, with imaginary wavenumbers written as negative", "moving_atoms": "C9H10O2RuSi4", "zero_point_energy_less_the_reactants_eV": -0.03, "wavenumbers_per_cm": [3249, 3230, 3215, 3213, 3098, 3074, 3061, 3032, 2987, 2708, 1489, 1481, 1436, 1433, 1430, 1389, 1367, 1360, 1307, 1262, 1222, 1122, 1070, 1054, 1035, 1009, 1007, 991, 956, 921, 902, 900, 891, 859, 835, 822, 807, 805, 688, 670, 658, 592, 585, 556, 545, 517, 510, 484, 428, 411, 367, 353, 337, 311, 305, 295, 288, 283, 278, 269, 269, 266, 259, 255, 240, 232, 219, 214, 203, 181, 152, 138, 131, 115, 87, 70, 60, 48]}, "positions_Å": "Ti74 4.09 -0.64 12.42; Ti77 4.77 3.82 12.46; Ti79 1.55 6.97 12.44; Si81 2.84 1.80 12.31; Si87 4.39 6.48 12.49; Si93 1.94 4.27 12.31; Si94 6.08 1.42 12.48; Ru97 3.23 3.29 14.60; C98 2.03 1.73 15.77; C99 1.06 2.68 15.33; C100 1.42 3.95 15.87; C101 2.57 3.78 16.67; C102 2.95 2.39 16.62; H103 2.04 0.68 15.52; H104 0.12 2.45 14.82; H105 0.90 4.88 15.69; H106 3.06 4.55 17.24; H107 3.77 1.92 17.15; C108 6.04 3.16 15.96; C109 5.18 4.04 15.07; H110 7.06 3.55 16.02; H111 6.09 2.13 15.61; H112 5.65 3.15 16.99; H113 5.83 4.28 14.19; H114 5.01 5.02 15.50; C115 4.31 1.95 13.45; O116 5.07 0.74 13.79; C117 3.24 5.01 13.42; O118 3.15 6.43 13.79"}, "reactions": [{"sort": "scission of one of its C–H bonds", "equation": "RuCpEt(CO)₂ → C₉H₉O₂Ru* + H*, by C–H scission", "reacting_bonds": {"where_the_path's_search_began": "at a C bonded to two C, one H and one Ru, over one Ti atom", "bonds_to_break": ["C100–H105"], "pairs_that_the_search_drew_together": ["H105–Ti77", "C100–Ti77"]}, "outcome": "One saddle was found on the path. DFT relaxed another start to a lower form of the product than the path's end, and that gives the reaction energy. No way to it was joined.", "values": [{"quantity": "barrier, from the bound molecule to the highest saddle", "eV": {"r²SCAN+rVV10": 0.85, "optB88-vdW": 0.75, "rev-vdW-DF2": 0.71, "RPBE": 0.51}, "agreement": "The slab's 3 methods with dispersion span 0.14 eV, or 16% of r²SCAN+rVV10's value."}, {"quantity": "energy of the highest saddle, from the reactants apart", "eV": {"r²SCAN+rVV10": -1.97, "optB88-vdW": -1.7, "rev-vdW-DF2": -1.84, "RPBE": 0.6}, "agreement": "The slab's 3 methods with dispersion agree on the sign, and span 0.27 eV, or 14% of r²SCAN+rVV10's value. RPBE, without dispersion, has the opposite sign to r²SCAN+rVV10."}, {"quantity": "reaction energy with all the products on the surface, from the reactants apart", "eV": {"r²SCAN+rVV10": -2.53, "optB88-vdW": -2.31, "rev-vdW-DF2": -2.36, "RPBE": -0.07}, "agreement": "The slab's 3 methods with dispersion agree on the sign, and span 0.22 eV, or 9% of r²SCAN+rVV10's value. RPBE, without dispersion, has the same sign as r²SCAN+rVV10."}], "states": [{"state": "the path's start", "is": "a minimum", "energy_eV": -2.75, "lengths_Å": {"C100–H105": 1.1, "H105–Ti77": 2.28, "C100–Ti77": 2.59}, "bonded_neighbours_Å": {"Ti77": "8 Si at 2.58 to 2.91, C100 2.59", "C100": "H105 1.10, C101 1.43, C99 1.43, Ru97 2.28, Ti77 2.59", "H105": "C100 1.10"}, "bader_charges_e": {"Ti77": 1.3, "C100": -0.25, "H105": 0.02, "sum over the atoms from the gas": -3.47}, "work_function_eV": 3.89, "dipole_e_Å": -0.01, "other_bonds_since_the_reactants": "Ti73–C115, Ti73–O116, Ti74–C117, Ti74–O118, Si81–Ru97, Si81–C115, Si81–C117, Si93–C115 and 1 more formed"}, {"state": "the saddle", "is": "a saddle", "energy_eV": -1.97, "lengths_Å": {"C100–H105": 1.81, "H105–Ti77": 1.87, "C100–Ti77": 2.13}, "imaginary_wavenumber_per_cm": 36, "bonded_neighbours_Å": {"Ti77": "H105 1.87, C100 2.13, 8 Si at 2.64 to 3.06", "C100": "C101 1.44, C99 1.45, Ti77 2.13, Ru97 2.18", "H105": "Si91 1.68, Ti77 1.87"}, "bader_charges_e": {"Ti77": 1.41, "C100": -0.44, "H105": -0.5, "sum over the atoms from the gas": -4.03}, "moments_muB": {"cell": 1.1, "Ti77": 0.03, "C100": 0.0, "H105": 0.0}, "work_function_eV": 3.97, "dipole_e_Å": -0.08, "other_bonds_since_the_reactants": "Ti73–C115, Ti73–O116, Ti74–C117, Ti74–O118, Si81–Ru97, Si81–C115, Si81–C117, Si87–Si92 and 3 more formed"}, {"state": "the path's end", "is": "a minimum", "energy_eV": -1.97, "lengths_Å": {"C100–H105": 1.89, "H105–Ti77": 1.88, "C100–Ti77": 2.13}, "bonded_neighbours_Å": {"Ti77": "H105 1.88, C100 2.13, 8 Si at 2.65 to 3.08", "C100": "C101 1.44, C99 1.45, Ti77 2.13, Ru97 2.18", "H105": "Si91 1.64, Ti77 1.88"}, "bader_charges_e": {"Ti77": 1.42, "C100": -0.44, "H105": -0.56, "sum over the atoms from the gas": -4.08}, "moments_muB": {"cell": 1.08, "Ti77": 0.03, "C100": 0.0, "H105": 0.0}, "work_function_eV": 3.97, "dipole_e_Å": -0.08, "other_bonds_since_the_reactants": "Ti73–C115, Ti73–O116, Ti74–C117, Ti74–O118, Si81–Ru97, Si81–C115, Si81–C117, Si87–Si92 and 3 more formed"}, {"state": "the products together on the surface", "bonded_neighbours_Å": {"Ti77": "C100 2.12, 8 Si at 2.60 to 2.98", "C100": "C101 1.45, C99 1.45, Ti77 2.12, Ru97 2.26", "H105": "Si85 1.66, Ti75 1.98"}, "bader_charges_e": {"Ti77": 1.4, "C100": -0.47, "H105": -0.68}, "work_function_eV": 3.71, "dipole_e_Å": 0.15}], "vibrations_at_its_top": {"method": "r²SCAN+rVV10, harmonic, with imaginary wavenumbers written as negative", "moving_atoms": "C9H10O2RuSi4Ti", "zero_point_energy_less_the_reactants_eV": -0.17, "wavenumbers_per_cm": [3242, 3222, 3200, 3193, 3104, 3079, 3047, 2984, 2976, 1489, 1483, 1440, 1422, 1413, 1384, 1355, 1297, 1249, 1224, 1206, 1181, 1176, 1128, 1072, 1055, 1038, 1034, 1018, 974, 947, 911, 895, 866, 854, 831, 825, 816, 755, 699, 676, 629, 619, 587, 519, 489, 465, 445, 416, 414, 398, 382, 351, 327, 319, 309, 290, 284, 274, 268, 257, 254, 249, 243, 240, 231, 226, 213, 200, 196, 190, 177, 173, 150, 143, 127, 120, 107, 98, 82, 70, -35]}, "positions_Å": {"the saddle": "Ti73 0.36 2.34 12.52; Ti74 4.01 -0.76 12.43; Ti77 5.10 4.08 12.63; Si81 3.09 1.78 12.57; Si91 6.70 6.18 12.38; Si93 2.13 4.40 12.55; Si94 6.02 1.42 12.49; Ru97 3.72 2.58 14.76; C98 3.92 3.84 16.65; C99 4.14 4.64 15.50; C100 5.27 4.12 14.75; C101 5.81 3.07 15.58; C102 4.97 2.86 16.69; H103 3.12 3.96 17.36; H104 3.51 5.46 15.17; H105 6.17 5.23 13.65; H106 6.64 2.44 15.32; H107 5.07 2.09 17.43; C108 1.83 1.44 17.00; C109 2.66 1.02 15.81; H110 1.22 0.59 17.36; H111 1.14 2.25 16.77; H112 2.45 1.75 17.85; H113 2.02 0.55 15.05; H114 3.41 0.29 16.09; C115 1.89 3.05 14.02; O116 0.71 2.70 14.43; C117 4.61 0.97 13.71; O118 4.61 -0.31 14.18", "the products together on the surface": "Ti73 0.38 2.35 12.49; Ti74 4.00 -0.78 12.42; Ti75 9.36 5.43 12.45; Ti77 4.90 4.05 12.55; Si81 3.12 1.74 12.57; Si85 7.79 3.35 12.46; Si94 6.00 1.54 12.50; Ru97 3.68 2.48 14.98; C98 4.02 3.93 16.68; C99 4.09 4.61 15.43; C100 5.20 4.12 14.64; C101 5.83 3.14 15.51; C102 5.11 3.02 16.72; H103 3.29 4.08 17.46; H104 3.40 5.38 15.11; H105 8.21 4.39 13.68; H106 6.68 2.54 15.25; H107 5.33 2.33 17.52; C108 2.40 1.04 17.45; C109 3.19 0.74 16.19; H110 2.19 0.11 17.99; H111 1.44 1.51 17.23; H112 2.94 1.70 18.13; H113 2.66 0.03 15.55; H114 4.16 0.30 16.41; C115 1.90 2.46 14.70; O116 0.70 2.47 14.63; C117 4.60 0.96 13.69; O118 4.70 -0.32 14.13"}}, {"sort": "scission of its Ru–CO bond", "equation": "RuCpEt(CO)₂ → Ru(C₅H₅)Et(CO)* + CO*", "reacting_bonds": {"where_the_path's_search_began": "over one Si atom", "bonds_to_break": ["Ru97–C117"], "pairs_that_the_search_drew_together": ["Ru97–Si93", "C117–Si93"]}, "outcome": "One saddle was found on the path.", "doubts": ["Some of these results are doubtful; see the notes after them."], "values": [{"quantity": "barrier, from the bound molecule to the highest saddle", "eV": {"r²SCAN+rVV10": 0.16, "optB88-vdW": 0.12, "rev-vdW-DF2": 0.12, "RPBE": 0.09}, "agreement": "The slab's 3 methods with dispersion span 0.04 eV, or 25% of r²SCAN+rVV10's value."}, {"quantity": "energy of the highest saddle, from the reactants apart", "eV": {"r²SCAN+rVV10": -2.67, "optB88-vdW": -2.33, "rev-vdW-DF2": -2.43, "RPBE": 0.18}, "agreement": "The slab's 3 methods with dispersion agree on the sign, and span 0.34 eV, or 13% of r²SCAN+rVV10's value. RPBE, without dispersion, has the opposite sign to r²SCAN+rVV10."}, {"quantity": "reaction energy with all the products on the surface, from the reactants apart", "eV": {"r²SCAN+rVV10": -2.83, "optB88-vdW": -2.47, "rev-vdW-DF2": -2.58, "RPBE": 0.04}, "agreement": "The slab's 3 methods with dispersion agree on the sign, and span 0.36 eV, or 13% of r²SCAN+rVV10's value. RPBE, without dispersion, has the opposite sign to r²SCAN+rVV10."}], "states": [{"state": "the saddle", "is": "a saddle", "energy_eV": -2.67, "lengths_Å": {"Ru97–C117": 2.82, "Ru97–Si93": 2.57, "C117–Si93": 1.93}, "imaginary_wavenumber_per_cm": 107, "bonded_neighbours_Å": {"Si93": "C117 1.93, Ti49 2.52, Ti73 2.65, Ti79 2.75, Ti77 2.79, Ru97 2.57, Si69 2.59, Si83 2.61, Si81 2.71", "Ru97": "C115 2.11, C109 2.15, C102 2.22, C101 2.24, C98 2.25, C100 2.29, C99 2.31, Si93 2.57, Si81 2.63", "C117": "O118 1.34, Si87 1.90, Si93 1.93, Ti79 2.17"}, "bader_charges_e": {"Si93": 0.29, "Ru97": 0.44, "C117": -0.9, "sum over the atoms from the gas": -4.5}, "work_function_eV": 3.6, "dipole_e_Å": 0.25, "other_bonds_since_the_reactants": "Ti74–O116, Ti77–C109, Ti77–H113, Ti77–C115, Ti79–C117, Ti79–O118, Si81–Ru97, Si81–C115 and 4 more formed"}, {"state": "the path's end", "is": "a minimum", "energy_eV": -2.83, "lengths_Å": {"Ru97–C117": 3.35, "Ru97–Si93": 2.52, "C117–Si93": 1.94}, "bonded_neighbours_Å": {"Si93": "C117 1.94, Ru97 2.52, Ti49 2.59, Ti77 2.65, Ti73 2.70, Ti79 2.86, Si83 2.65, Si69 2.69, Si81 2.79", "Ru97": "C115 2.07, C109 2.17, C98 2.24, C99 2.24, C102 2.26, C101 2.29, C100 2.32, Si81 2.48, Si93 2.52", "C117": "O118 1.34, Si87 1.84, Si93 1.94, Ti79 2.09"}, "bader_charges_e": {"Si93": 0.36, "Ru97": 0.31, "C117": -0.96, "sum over the atoms from the gas": -4.74}, "work_function_eV": 3.68, "dipole_e_Å": 0.18, "other_bonds_since_the_reactants": "Ti73–C99, Ti74–C115, Ti74–O116, Ti77–C109, Ti77–H113, Ti77–C115, Ti79–C117, Ti79–O118 and 6 more formed"}], "notes_on_the_results": {"doubts": ["At the path's start Ru97–C117 parted already. No saddle was located for that, and one may lie higher.", "By the saddle, Si87–Si93 parted too. The energies include that."]}}, {"sort": "scission of its Ru–Et bond", "equation": "RuCpEt(CO)₂ → Ru(C₅H₅)(CO)₂* + Et*", "reacting_bonds": {"where_the_path's_search_began": "over one Ti atom", "bonds_to_break": ["Ru97–C109"], "pairs_that_the_search_drew_together": ["Ru97–Ti77", "C109–Ti77"]}, "outcome": "One saddle was found on the path. The product has a lower form, which a learned potential found and DFT relaxed, and the way to it wasn't calculated. The reaction energy is that form's.", "doubts": ["Some of these results are doubtful; see the notes after them."], "values": [{"quantity": "barrier, from the bound molecule to the highest saddle", "eV": {"r²SCAN+rVV10": 1.37, "optB88-vdW": 1.07, "rev-vdW-DF2": 1.15, "RPBE": 0.63}, "agreement": "The slab's 3 methods with dispersion span 0.30 eV, or 22% of r²SCAN+rVV10's value."}, {"quantity": "energy of the highest saddle, from the reactants apart", "eV": {"r²SCAN+rVV10": -1.45, "optB88-vdW": -1.38, "rev-vdW-DF2": -1.39, "RPBE": 0.73}, "agreement": "The slab's 3 methods with dispersion agree on the sign, and span 0.07 eV, or 5% of r²SCAN+rVV10's value. RPBE, without dispersion, has the opposite sign to r²SCAN+rVV10."}, {"quantity": "reaction energy with all the products on the surface, from the reactants apart", "eV": {"r²SCAN+rVV10": -3.36, "optB88-vdW": -3.12, "rev-vdW-DF2": -3.15, "RPBE": -0.9}, "agreement": "The slab's 3 methods with dispersion agree on the sign, and span 0.24 eV, or 7% of r²SCAN+rVV10's value. RPBE, without dispersion, has the same sign as r²SCAN+rVV10."}], "states": [{"state": "the saddle", "is": "a saddle", "energy_eV": -1.45, "lengths_Å": {"Ru97–C109": 2.93, "Ru97–Ti77": 2.94, "C109–Ti77": 2.11}, "imaginary_wavenumber_per_cm": 93, "bonded_neighbours_Å": {"Ti77": "H114 2.00, C109 2.11, 8 Si at 2.63 to 3.11", "Ru97": "C115 1.87, C117 1.94, C100 2.28, C99 2.32, Si93 2.36, Si87 2.69", "C109": "H113 1.10, H114 1.15, C108 1.51, Ti77 2.11"}, "bader_charges_e": {"Ti77": 1.41, "Ru97": 0.19, "C109": -0.39, "sum over the atoms from the gas": -2.11}, "work_function_eV": 3.99, "dipole_e_Å": -0.11, "other_bonds_since_the_reactants": "Ti73–C117, Ti73–O118, Ti77–H114, Ti79–C101, Ti79–C102, Si87–Ru97, Si93–Ru97 and Si93–C117 formed, and Ru97–C98, Ru97–C101 and Ru97–C102 parted"}, {"state": "the settled product", "bonded_neighbours_Å": {"Ti77": "8 Si at 2.51 to 2.94", "Ru97": "C115 1.87, C100 2.22, C117 2.34, C99 2.42, Si93 2.32, Si87 2.44", "C109": "H113 1.10, H114 1.10, C108 1.53, Si85 1.96"}, "bader_charges_e": {"Ti77": 1.3, "Ru97": -0.1, "C109": -0.63}, "work_function_eV": 3.85, "dipole_e_Å": 0.01}], "notes_on_the_results": {"doubts": ["By the path's end, Si81–Si93, Si82–Si94 and Si84–Si96 parted too. The energies include that."]}}], "rates": {"about": "Rates are by transition-state theory, from each named method's energies on r²SCAN+rVV10's structures, with a value for each temperature. The spread is the range of the methods' logarithms. rev-vdW-DF2 and optB88-vdW are close kin, so their agreement shows little. Gases are ideal, with their translation, rigid rotation, symmetry number and spin. Calculated vibrations are r²SCAN+rVV10's harmonic ones, of the whole molecule and of the surface's light atoms that it engages. A small imaginary one counts as real, and any under 50 cm⁻¹ is raised to that. Estimated vibrations come from a rule of ours, which turns a gas's rigid motions into soft vibrations and is fitted to calculated ones, so their prefactors are only typical ones. On 919 calculated states, most of them outside that fit, it misses the free energy's thermal part by 12% on average (about 13-fold in a rate at 280 °C), and by far more with bulky ligands, so it's shifted to match a like calculated state where there is one. Every site is taken to cover 0.2 nm², to match the calculated one, to ignore its neighbours and to trap each molecule that strikes it while it's empty. Desorption follows from that by detailed balance. “At once” marks a constant over kT/h, about 10¹³ s⁻¹, where this theory fails and no spread is given. A reaction's rate is how fast an unreacted site is converted for good, if that were its only reaction. A product can fall back until its by-product leaves, or until a further step uses it up, which is assumed to take a second. Only the time that a site spends unreacted is counted, so a rate can exceed that step's. An H atom that splits off an arriving molecule on a metal is assumed not to return. The rate includes the wait for a molecule, so it can't exceed the collisions, and methods that all reach that limit may still differ on the barrier. Tunnelling, other conformers and a weakly bound molecule's free gliding are left out, so the spread isn't the whole error. These are single steps on an ideal face, and not rates of growth.", "celsius": [150, 250, 350, 450], "gas_pressure_Pa": 10, "log10_collisions_with_a_site_per_second": [4.2, 4.2, 4.1, 4.1], "the_whole_molecule": {"vibrations": "calculated", "entropy_of_adsorption_J_per_mol_K_at_250_C_and_1_bar": -276, "desorption": {"log10_prefactor_per_second_at_250_C": 22.4, "arrhenius_activation_energy_eV_at_250_C": {"r²SCAN+rVV10": 2.85, "rev-vdW-DF2": 2.57, "optB88-vdW": 2.47}, "log10_rate_constant_per_second": {"r²SCAN+rVV10": [-11.6, -5.0, -0.7, 2.5], "rev-vdW-DF2": [-8.3, -2.4, 1.6, 4.4], "optB88-vdW": [-7.1, -1.4, 2.4, 5.1], "spread": [4.5, 3.6, 3.1, 2.6]}}, "log10_share_of_sites_taken_if_it_did_not_react": {"r²SCAN+rVV10": [0.0, 0.0, 0.0, 0.0], "rev-vdW-DF2": [0.0, 0.0, 0.0, -0.5], "optB88-vdW": [0.0, 0.0, 0.0, -1.0], "spread": [0.0, 0.0, 0.0, 1.0]}}, "reactions": [{"equation": "RuCpEt(CO)₂ → C₉H₉O₂Ru* + H*, by C–H scission", "note": "By r²SCAN+rVV10 at 150 °C its H could return within a second, so its rate holds only if that H is carried off.", "vibrations": "calculated", "over_its_transition_state_from_the_bound_molecule": {"log10_prefactor_per_second_at_250_C": 12.9, "arrhenius_activation_energy_eV_at_250_C": {"r²SCAN+rVV10": 0.74, "rev-vdW-DF2": 0.6, "optB88-vdW": 0.64}, "log10_rate_constant_per_second": {"r²SCAN+rVV10": [4.1, 5.7, 6.9, 7.7], "rev-vdW-DF2": [5.7, 7.1, 8.0, 8.7], "optB88-vdW": [5.3, 6.7, 7.7, 8.5], "spread": [1.6, 1.4, 1.1, 1.0]}}, "log10_reverse_rate_constant_per_second": {"r²SCAN+rVV10": [5.9, 7.1, 7.9, 8.5], "rev-vdW-DF2": [6.4, 7.4, 8.2, 8.7], "optB88-vdW": [5.3, 6.6, 7.4, 8.1], "spread": [1.1, 0.8, 0.8, 0.6]}, "log10_chance_that_a_colliding_molecule_reacts_before_it_leaves": {"r²SCAN+rVV10": [0.0, 0.0, 0.0, 0.0], "rev-vdW-DF2": [0.0, 0.0, 0.0, 0.0], "optB88-vdW": [0.0, 0.0, 0.0, 0.0], "spread": [0.0, 0.0, 0.0, 0.0]}}, {"equation": "RuCpEt(CO)₂ → Ru(C₅H₅)Et(CO)* + CO*", "note": "By r²SCAN+rVV10 at 150 °C its product mostly falls back, so its rate rests on the assumed further step, and would be higher if that is quicker, as when its parts move apart on the metal or one of them desorbs.", "vibrations": "calculated", "over_its_transition_state_from_the_bound_molecule": {"log10_prefactor_per_second_at_250_C": 12.7, "log10_rate_constant_per_second": {"r²SCAN+rVV10": [10.9, 11.2, 11.5, 11.6], "rev-vdW-DF2": [11.4, 11.6, 11.8, 11.9], "optB88-vdW": [11.3, 11.6, 11.8, 11.9], "spread": [0.5, 0.4, 0.3, 0.3]}}}, {"equation": "RuCpEt(CO)₂ → Ru(C₅H₅)(CO)₂* + Et*", "vibrations": "calculated and estimated", "over_its_transition_state_from_the_bound_molecule": {"log10_prefactor_per_second_at_250_C": 12.7, "log10_rate_constant_per_second": {"r²SCAN+rVV10": [-3.6, -0.5, 1.6, 3.2], "rev-vdW-DF2": [-1.0, 1.6, 3.4, 4.7], "optB88-vdW": [0.0, 2.4, 4.1, 5.3], "spread": [3.6, 2.9, 2.5, 2.1]}}}]}, "notes_on_the_results": {"doubts": ["This four-layer slab takes a slight (2×1) distortion, which is calculated and not a measured one.", "The face has rearranged under the bound molecule, in that 1 of its Si–Si bonds parted. The binding includes that, and no barrier to it was searched for.", "The bound molecule has a bond far longer than in the gas (C–O, by 28%), so it's only loosely called whole."]}, "run_times": ["placing of the adsorbate's starts, by geometry alone: 6 s on 4 vCPUs (Intel Xeon).", "relaxations with a learned potential, and not DFT, 2 runs (118 atoms): 2 to 39 s each on one shared H100.", "anneals by molecular dynamics, and relaxations with a learned potential, and not DFT, 5 runs (118 atoms): 15 to 72 s each on one shared H100.", "search for poses with the learned potential PET-MAD-S 1.6.0 and D3 (118 atoms): 1,301 s on 16 vCPUs (AMD EPYC).", "r²SCAN+rVV10 relaxation, with the learned potential PET-MAD choosing the steps, 9 runs (96 to 118 atoms): 240 to 785 s each on 16 vCPUs (AMD EPYC, Intel Xeon).", "r²SCAN+rVV10 single point, with a search for lower electronic states, 16 runs (96 to 118 atoms): 1,088 to 9,294 s each on 16 vCPUs (AMD EPYC, Intel Xeon).", "r²SCAN+rVV10 relaxation of a molecule in the DFT code, with the learned potential PET-MAD choosing the steps (22 atoms): 73 s on 8 vCPUs (AMD EPYC).", "r²SCAN+rVV10 single point of a molecule in the DFT code, with a search for lower electronic states (22 atoms): 77 s on 8 vCPUs (AMD EPYC).", "search for the step's paths with the learned potential PET-MAD and D3(BJ), 3 runs (118 atoms): 2,444 to 2,701 s each on 32 vCPUs (AMD EPYC, Intel Xeon).", "r²SCAN+rVV10 search for saddles and their ends in the DFT code, with the learned potential PET-MAD choosing the steps, 4 runs (118 atoms): 1,334 to 12,253 s each on 32 vCPUs (AMD EPYC, Intel Xeon).", "r²SCAN+rVV10 relaxation, with the learned potential PET-MAD choosing the steps, 2 runs (118 atoms): 808 to 3,260 s each on 32 vCPUs (AMD EPYC, Intel Xeon).", "r²SCAN+rVV10 single point, with a search for lower electronic states, 2 runs (118 atoms): 564 to 795 s each on 32 vCPUs (AMD EPYC).", "rev-vdW-DF2 single point, with a search for lower electronic states, 5 runs (96 to 118 atoms): 529 to 951 s each on 16 vCPUs (AMD EPYC, Intel Xeon).", "optB88-vdW single point, with a search for lower electronic states, 5 runs (96 to 118 atoms): 495 to 1,804 s each on 16 vCPUs (AMD EPYC, Intel Xeon).", "RPBE single point, with a search for lower electronic states, 5 runs (96 to 118 atoms): 527 to 834 s each on 16 vCPUs (AMD EPYC, Intel Xeon).", "rev-vdW-DF2 single point of a molecule in the DFT code, with a search for lower electronic states (22 atoms): 69 s on 8 vCPUs (AMD EPYC).", "optB88-vdW single point of a molecule in the DFT code, with a search for lower electronic states (22 atoms): 156 s on 8 vCPUs (Intel Xeon).", "RPBE single point of a molecule in the DFT code, with a search for lower electronic states (22 atoms): 42 s on 8 vCPUs (AMD EPYC).", "rev-vdW-DF2 single points on 3 structures in the DFT code, with a search for lower electronic states, 3 runs (118 atoms): 1,098 to 7,355 s each on 32 vCPUs (Intel Xeon).", "optB88-vdW single points on 3 structures in the DFT code, with a search for lower electronic states, 2 runs (118 atoms): 768 to 4,959 s each on 32 vCPUs (AMD EPYC, Intel Xeon).", "RPBE single points on 3 structures in the DFT code, with a search for lower electronic states, 2 runs (118 atoms): 1,035 to 1,051 s each on 32 vCPUs (AMD EPYC, Intel Xeon).", "r²SCAN+rVV10 search for saddles and their ends in the DFT code, with the learned potential PET-MAD choosing the steps, 2 runs (118 atoms): 12,007 to 16,735 s each on 16 vCPUs (AMD EPYC, Intel Xeon).", "rev-vdW-DF2 single points on 3 structures in the DFT code, with a search for lower electronic states (118 atoms): 5,295 s on 16 vCPUs (Intel Xeon).", "optB88-vdW single points on 3 structures in the DFT code, with a search for lower electronic states, 2 runs (118 atoms): 2,593 to 4,669 s each on 16 vCPUs (Intel Xeon).", "RPBE single points on 3 structures in the DFT code, with a search for lower electronic states, 2 runs (118 atoms): 1,211 to 1,464 s each on 16 vCPUs (AMD EPYC).", "a run of the DFT code that needed more memory (118 atoms): 5,846 s on 16 vCPUs (Intel Xeon).", "r²SCAN+rVV10 force constants by finite differences in the DFT code, 39 runs (96 to 118 atoms): 749 to 6,417 s each on 16 vCPUs (AMD EPYC, Intel Xeon).", "r²SCAN+rVV10 force constants by finite differences in the DFT code (22 atoms): 1,392 s on 8 vCPUs (Intel Xeon)."]}